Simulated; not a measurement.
{"formula": "VWNiIr", "space_group": "Pmmm", "property": "orbital make-up of the electronic states", "method": {"name": "r²SCAN, with Löwdin's projections of the states", "program": "our DFT code", "known_error": "In our tests on 61 crystals, our DFT code and VASP agreed within 0.05 eV on a centre and 1 point on a share nine times in ten, but another choice of orbitals often changes a share by 10 to 60% of itself, and typically moves a centre by 0.1 eV, or by 0.3 for an early metal's d and 0.7 for a metal's p."}, "notes": ["Our DFT code projects the states on free atoms' orbitals, made orthogonal by Löwdin's method, and our own script averages over energy, so counts and shares are approximate.", "A shell's centre is the mean energy of the middle 80% of its filled states, over all its element's atoms, and its marks are the means around their 10% and 90% points. Its count includes its share of the bonds, so a formally empty shell has one too.", "Energies are from the Fermi level, and states are counted down to −12 eV, or −17 for V 3d and W 5d. A shell may have gaps between its marks, so its centre is a mean and needn't be a level. Weight in a distant band can pull a mark far out, and the centre too.", "Densities of states are of both spins, and are converged to about 5%, except beside narrow peaks and in dips. Those at the Fermi level are averaged over about 0.1 eV, so beside a steep edge they take in its tail.", "The rest of the states lies in shells that aren't named, such as most elements' outer s, or in no orbital, as between the atoms. Most metals' empty p shells aren't projected on, so their neighbours' counts and shares take in part of that weight.", "These states are calculated without spin–orbit coupling, which would split Ir 5d and W 5d."], "values": {"filled_shells": {"V 3d": {"electrons_per_atom": 3.9, "centre_eV": -2.13, "lower_mark_eV": -5.1, "upper_mark_eV": -0.4}, "W 5d": {"electrons_per_atom": 5.0, "centre_eV": -3.1, "lower_mark_eV": -5.7, "upper_mark_eV": -0.7}, "Ni 3d": {"electrons_per_atom": 8.7, "centre_eV": -2.33, "lower_mark_eV": -4.4, "upper_mark_eV": -1.1}, "Ir 5d": {"electrons_per_atom": 7.9, "centre_eV": -3.84, "lower_mark_eV": -5.7, "upper_mark_eV": -1.3}}, "states_at_the_fermi_level_per_eV_per_atom": 0.53, "mean_states_per_eV_per_atom_in_ranges_from_the_fermi_level": {"−1.5 to 0 eV": 1.04, "−0.3 to 0 eV": 0.59, "0 to 0.3 eV": 0.54, "0 to 1.5 eV": 0.81}, "shares_at_the_fermi_level_percent": {"V 3d": 36, "W 5d": 25, "Ni 3d": 17, "Ir 5d": 13, "the rest": 9}, "states_at_the_fermi_level_per_eV_per_atom_of_its_element": {"V 3d": 0.77, "W 5d": 0.54, "Ni 3d": 0.36, "Ir 5d": 0.28}}, "structure": {"cell": {"a": 3.676, "b": 3.77, "c": 3.839}, "sites": [["V", "1a", 0, 0, 0], ["W", "1f", 0.5, 0.5, 0], ["Ni", "1g", 0, 0.5, 0.5], ["Ir", "1d", 0.5, 0, 0.5]], "relaxed_in": "r²SCAN", "starting_structure": "a calculated one from the Alexandria database"}, "ground_state": {"method": "r²SCAN", "program": "our DFT code", "energy_above_hull_meV_per_atom": 57, "magnetic_order": "none"}, "notes_on_the_results": {"notes": ["Within 1.5 eV of the Fermi level the density of states, per eV and atom and averaged over about 0.1 eV, is highest (1.70) at the lower end of that range. Within 1.5 eV of the Fermi level it is lowest (0.51) at +0.05 eV."]}, "run_times": {"this_property": ["Our DFT code, r²SCAN single point with density of states (4 atoms, 900 k-points, 5,202-point k-mesh for the density of states): 44 s on 4 vCPUs (AMD EPYC)."]}}